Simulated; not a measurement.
{"material": "amorphous SiO₂/largely crystalline HfO₂ with an oxide layer of 75% Nb and 25% Sc", "family": "dipole layers between amorphous silica and largely crystalline hafnia", "design": {"dopant": "Sc", "codopant": "Nb", "share": 75}, "added_cations_1e14_per_cm2": {"Nb": 5.44, "Sc": 1.81}, "method": "Learned potentials made this structure. NEP89 quenched the two films, and PET-MAD relaxed them, and then, with every mass set to 25 u, melted the middle of the stack at 5000 K, held it at 3200 K for 4.5 ps, cooled it to 1400 K in 9 ps and then to 100 K, and relaxed it. r²SCAN at 500 eV (PAW, Γ point, dipole correction) then relaxed it for up to 12 steps, towards 0.12 eV/Å. Atoms tagged 0 stayed where the potentials put them, and those tagged 2 moved as one body. The undoped stacks' and crystalline oxides' values were calculated beforehand in the DFT code, with the same PAW files. A threshold shift is the vacuum step of a blank, which is the same stack with a layer of HfO₂, less this stack's.", "check_against_measurements": "This method missed its check: for six elements, differences between mean shifts were 0.32 V off, where 0.25 was allowed and predicting no change gives 0.44. That supports a large change's direction, and not its size. The other quantities are unchecked. No measured shift was compared for Nb. Measured with Sc alone, in other stacks: −0.05 V for a whole film of its oxide, with fixed charge taken out (Adachi et al., ECS Transactions 11(4), 157, 2007).", "limits": "There is no silicon channel, gate metal or fixed charge, and the layer was put at the interface by hand. The potentials have no explicit long-range electrostatics. PET-MAD's energies favour large dipoles more than r²SCAN's do, so it probably exaggerates differences between layers. The slab's free faces can set its gap. The melt's height is fixed by an assumed volume for each oxide, which the added thickness mostly repeats.", "note": "This is one small glass. Its step scatters from glass to glass by 0.6 to 1.2 V, depending on the layer, so only the mean of many is a prediction. A state's shares are as the DFT code divides it among the atoms, and another division would give other shares.", "zero_of_the_shifts": "The blank only adds HfO₂ to HfO₂, which should shift nothing, yet its vacuum step lies 0.26 ± 0.05 V from that of the stack with no layer, for an unknown cause. So the zero of these shifts is unsure by about that much, and those from the blank were mostly more negative than the measured ones. This layer's mean shift is negative from the blank and positive from the stack with no layer, so the calculation doesn't show which way it moves a threshold.", "threshold_shift_of_all_cells_V": {"mean": -0.205, "standard_error": 0.066, "cells": 126, "mean_from_the_stack_with_no_layer": 0.056}, "r2SCAN": {"vacuum_step_hafnia_less_silica_eV": -0.772, "slab_gap_eV": 3.786, "highest_filled_state_shares": {"Si": 0.0, "O": 0.95, "Hf": 0.04, "Nb": 0.0, "Sc": 0.0}, "lowest_empty_state_shares": {"Si": 0.02, "O": 0.33, "Hf": 0.0, "Nb": 0.64, "Sc": 0.01}, "threshold_shift_V": -0.844, "largest_force_left_eV_per_angstrom": 0.062, "dopants": {"Nb": {"effective_coordination_number": 4.41, "oxygen_bond_angstrom": 1.899, "share_of_its_oxygens_on_Si": 0.56, "share_of_its_oxygens_on_Hf": 0.2}, "Sc": {"effective_coordination_number": 5.7, "oxygen_bond_angstrom": 2.14, "share_of_its_oxygens_on_Si": 0.67, "share_of_its_oxygens_on_Hf": 0.0}}, "Si_O_Si_bridges": 37, "oxygens_on_one_Si": 22, "O_O_bonds": 0}, "structure_from_the_learned_potentials": {"cell_angstrom": [10.5, 10.5, 30.0], "elements": "Si O Si O O O O O O Si O O O O Si Si O Si O Si O O O O Si O Si Si O O Si O O Si Si Si O O O Si O Si O O O Si Si Si Si O O O O O O O O O O O Si Si O O Si O O Si O O O O Hf O O O O O O O O O O O Hf Hf Hf O Hf O O O O O Hf Hf O O Hf O Hf O O O Hf O O O O Hf Hf O O Hf O O O O Hf Hf O O Hf Hf O O Hf O O Hf O O O Hf Hf O O O Hf O Hf O Hf O O O O O O O O Nb Sc Nb Sc O O O O O Nb Nb O O O Nb O O O Nb", "tags": "11101010110010101110000110000110000010011010110111100110111000100001110011112122211211121222111221212222121122212221211121121112211112211221222211111111111111111111111111", "positions_angstrom": [[7.817, 1.05, 11.457], [0.255, 0.992, 10.792], [0.557, 3.949, 15.777], [9.895, 1.526, 6.407], [8.7, 2.461, 11.347], [2.95, 8.216, 5.685], [8.473, 0.54, 12.851], [3.954, 6.67, 9.11], [6.406, 1.767, 11.239], [3.748, 8.398, 13.968], [7.539, 0.433, 5.639], [5.524, 9.154, 5.61], [0.725, 6.694, 12.188], [8.316, 4.594, 8.051], [5.073, 9.316, 11.476], [4.426, 3.384, 8.933], [6.07, 5.913, 18.922], [6.982, 5.247, 8.852], [1.492, 1.176, 17.12], [0.412, 2.685, 6.95], [1.203, 8.597, 7.596], [1.874, 0.763, 8.574], [1.94, 2.366, 6.534], [6.426, 6.748, 8.399], [7.249, 6.94, 15.738], [10.326, 4.081, 6.385], [7.068, 9.426, 6.08], [8.041, 10.284, 8.68], [0.317, 2.795, 8.579], [6.306, 9.698, 12.417], [5.372, 9.047, 16.377], [9.375, 7.399, 7.63], [2.1, 6.208, 7.179], [9.219, 7.242, 6.013], [4.06, 9.236, 6.34], [2.875, 1.327, 7.384], [4.992, 9.184, 14.759], [3.12, 4.274, 8.604], [8.546, 5.795, 5.688], [2.678, 2.302, 17.023], [4.364, 0.16, 10.844], [1.636, 7.568, 6.406], [6.496, 5.838, 14.747], [5.764, 4.244, 8.58], [7.218, 5.035, 10.439], [4.826, 1.634, 11.326], [8.265, 1.59, 6.516], [5.12, 7.729, 8.827], [0.394, 6.682, 10.6], [4.251, 2.866, 10.448], [7.908, 10.408, 10.264], [0.289, 7.352, 5.48], [3.415, 0.221, 6.341], [9.625, 5.748, 10.3], [4.34, 5.09, 17.013], [9.588, 9.929, 8.344], [0.822, 9.245, 16.926], [3.715, 6.849, 14.441], [6.471, 1.422, 14.907], [7.849, 1.303, 8.094], [10.303, 8.498, 8.394], [2.657, 5.803, 8.654], [1.599, 5.992, 9.81], [7.112, 9.356, 7.712], [8.732, 4.411, 6.507], [4.313, 8.902, 7.891], [8.168, 8.371, 5.479], [0.744, 1.486, 9.44], [2.556, 0.274, 19.176], [0.071, 8.128, 9.939], [4.19, 2.051, 8.03], [7.878, 3.098, 6.014], [4.451, 9.992, 19.158], [5.86, 3.487, 18.761], [10.459, 3.2, 14.456], [2.352, 9.046, 14.417], [0.76, 4.298, 24.52], [4.3, 5.956, 20.82], [4.262, 4.298, 24.52], [0.762, 9.547, 24.521], [9.514, 1.889, 22.511], [2.892, 1.151, 15.093], [0.021, 3.899, 17.288], [7.762, 9.546, 24.52], [7.799, 9.874, 19.305], [4.309, 4.737, 19.062], [6.096, 7.277, 20.404], [4.263, 9.546, 24.52], [2.474, 7.19, 20.443], [6.013, 9.864, 22.701], [6.01, 1.891, 22.511], [9.513, 9.863, 22.7], [1.018, 8.45, 20.006], [6.133, 0.85, 18.807], [0.756, 4.709, 18.988], [2.511, 8.396, 24.091], [4.259, 7.106, 24.458], [0.115, 0.388, 14.48], [9.513, 3.147, 24.093], [0.69, 3.197, 20.264], [4.262, 5.731, 22.99], [7.764, 4.297, 24.521], [7.764, 7.105, 24.461], [4.264, 1.857, 24.468], [9.437, 7.217, 20.341], [2.512, 4.616, 22.702], [6.144, 8.767, 18.977], [0.729, 0.738, 20.865], [9.513, 4.611, 22.698], [6.012, 3.146, 24.094], [9.513, 8.396, 24.092], [7.811, 8.534, 20.801], [0.762, 7.105, 24.465], [4.264, 0.484, 22.995], [2.506, 7.142, 22.507], [0.723, 5.987, 20.862], [0.763, 1.856, 24.466], [9.444, 0.741, 18.841], [7.623, 4.665, 18.308], [0.602, 9.996, 18.731], [2.514, 1.894, 22.513], [6.606, 10.128, 16.582], [9.51, 1.986, 20.433], [2.512, 3.148, 24.095], [2.588, 3.142, 18.489], [0.57, 5.473, 15.177], [2.515, 1.929, 20.366], [6.014, 4.614, 22.703], [6.013, 7.14, 22.509], [6.042, 2.239, 20.334], [4.534, 3.849, 14.497], [4.15, 3.241, 20.535], [2.29, 4.393, 13.326], [7.764, 0.481, 22.993], [0.762, 5.733, 22.991], [9.344, 8.673, 18.829], [7.472, 3.013, 16.962], [7.762, 1.855, 24.463], [0.764, 0.484, 22.994], [7.972, 6.0, 16.831], [7.764, 5.731, 22.991], [9.516, 7.139, 22.509], [6.012, 8.396, 24.091], [2.513, 9.868, 22.704], [5.863, 7.513, 16.52], [8.028, 3.248, 19.956], [7.756, 6.061, 20.894], [7.743, 0.779, 20.871], [4.446, 1.854, 12.86], [3.981, 8.509, 12.377], [1.802, 1.846, 12.722], [0.602, 5.103, 13.273], [10.314, 1.786, 12.822], [6.202, 1.704, 16.648], [7.178, 9.974, 14.158], [9.459, 5.62, 19.018], [4.401, 0.782, 20.834], [8.892, 5.204, 13.012], [2.16, 3.421, 15.894], [2.442, 5.839, 18.904], [4.733, 5.458, 15.26], [8.787, 4.44, 11.404], [5.549, 8.437, 10.199], [0.182, 3.835, 11.866], [7.838, 8.198, 14.933], [1.453, 10.328, 15.507], [4.306, 2.002, 16.966], [4.083, 9.438, 17.248], [4.072, 8.434, 20.332], [3.024, 2.561, 13.833]]}, "structure_after_r2SCAN": {"cell_angstrom": [10.5, 10.5, 30.0], "elements": "Si O Si O O O O O O Si O O O O Si Si O Si O Si O O O O Si O Si Si O O Si O O Si Si Si O O O Si O Si O O O Si Si Si Si O O O O O O O O O O O Si Si O O Si O O Si O O O O Hf O O O O O O O O O O O Hf Hf Hf O Hf O O O O O Hf Hf O O Hf O Hf O O O Hf O O O O Hf Hf O O Hf O O O O Hf Hf O O Hf Hf O O Hf O O Hf O O O Hf Hf O O O Hf O Hf O Hf O O O O O O O O Nb Sc Nb Sc O O O O O Nb Nb O O O Nb O O O Nb", "tags": "11101010110010101110000110000110000010011010110111100110111000100001110011112122211211121222111221212222121122212221211121121112211112211221222211111111111111111111111111", "positions_angstrom": [[7.796, 1.077, 11.438], [0.307, 1.044, 10.827], [0.525, 4.027, 15.82], [9.895, 1.526, 6.407], [8.673, 2.483, 11.249], [2.95, 8.216, 5.685], [8.472, 0.62, 12.838], [3.954, 6.67, 9.11], [6.38, 1.797, 11.276], [3.763, 8.522, 13.981], [7.539, 0.433, 5.639], [5.524, 9.154, 5.61], [0.675, 6.712, 12.185], [8.316, 4.594, 8.051], [5.086, 9.35, 11.48], [4.426, 3.384, 8.933], [6.238, 5.983, 18.885], [6.974, 5.262, 8.839], [1.488, 1.246, 17.171], [0.412, 2.685, 6.95], [1.203, 8.597, 7.596], [1.874, 0.763, 8.574], [1.94, 2.366, 6.534], [6.414, 6.762, 8.383], [7.307, 7.024, 15.667], [10.326, 4.081, 6.385], [7.068, 9.426, 6.08], [8.041, 10.284, 8.68], [0.317, 2.795, 8.579], [6.327, 9.77, 12.392], [5.449, 9.131, 16.353], [9.375, 7.399, 7.63], [2.1, 6.208, 7.179], [9.219, 7.242, 6.013], [4.06, 9.236, 6.34], [2.875, 1.327, 7.384], [5.034, 9.285, 14.744], [3.12, 4.274, 8.604], [8.546, 5.795, 5.688], [2.739, 2.331, 16.926], [4.34, 0.196, 10.894], [1.636, 7.568, 6.406], [6.522, 5.96, 14.66], [5.764, 4.244, 8.58], [7.2, 5.098, 10.432], [4.798, 1.674, 11.374], [8.265, 1.59, 6.516], [5.112, 7.736, 8.832], [0.378, 6.668, 10.595], [4.237, 2.881, 10.452], [7.889, 10.425, 10.259], [0.289, 7.352, 5.48], [3.415, 0.221, 6.341], [9.639, 5.692, 10.292], [4.496, 5.158, 16.963], [9.588, 9.929, 8.344], [0.911, 9.308, 16.882], [3.662, 7.003, 14.535], [6.488, 1.52, 14.907], [7.849, 1.303, 8.094], [10.303, 8.498, 8.394], [2.657, 5.803, 8.654], [1.602, 6.007, 9.811], [7.112, 9.356, 7.712], [8.732, 4.411, 6.507], [4.313, 8.902, 7.891], [8.168, 8.371, 5.479], [0.765, 1.506, 9.453], [2.718, 0.38, 19.144], [0.038, 8.111, 9.937], [4.19, 2.051, 8.03], [7.878, 3.098, 6.014], [4.596, 10.082, 19.142], [6.011, 3.557, 18.69], [10.413, 3.291, 14.506], [2.406, 9.293, 14.345], [0.911, 4.417, 24.477], [4.455, 6.046, 20.771], [4.412, 4.417, 24.478], [0.912, 9.666, 24.478], [9.664, 2.008, 22.468], [2.882, 1.383, 15.271], [-0.012, 3.966, 17.329], [7.912, 9.665, 24.477], [7.949, 9.96, 19.282], [4.465, 4.821, 19.006], [6.234, 7.361, 20.352], [4.413, 9.666, 24.478], [2.631, 7.276, 20.397], [6.163, 9.983, 22.658], [6.161, 2.01, 22.468], [9.663, 9.983, 22.657], [1.239, 8.564, 19.924], [6.286, 0.939, 18.756], [0.89, 4.806, 18.967], [2.661, 8.515, 24.048], [4.409, 7.226, 24.415], [0.034, 0.49, 14.56], [9.663, 3.266, 24.05], [0.815, 3.314, 20.252], [4.413, 5.851, 22.948], [7.914, 4.416, 24.478], [7.915, 7.224, 24.418], [4.414, 1.976, 24.425], [9.575, 7.308, 20.307], [2.662, 4.735, 22.659], [6.291, 8.854, 18.932], [0.866, 0.839, 20.802], [9.663, 4.73, 22.655], [6.163, 3.266, 24.051], [9.663, 8.515, 24.049], [7.944, 8.629, 20.766], [0.912, 7.224, 24.422], [4.414, 0.604, 22.952], [2.657, 7.261, 22.464], [0.868, 6.093, 20.81], [0.913, 1.975, 24.424], [9.568, 0.839, 18.81], [7.786, 4.732, 18.218], [0.748, 10.123, 18.694], [2.664, 2.013, 22.47], [6.684, 10.204, 16.526], [9.646, 2.091, 20.39], [2.662, 3.268, 24.052], [2.652, 3.199, 18.427], [0.521, 5.553, 15.206], [2.649, 2.041, 20.296], [6.164, 4.733, 22.66], [6.163, 7.259, 22.466], [6.193, 2.336, 20.284], [4.502, 4.023, 14.412], [4.29, 3.338, 20.467], [2.217, 4.481, 13.314], [7.914, 0.601, 22.95], [0.912, 5.853, 22.948], [9.512, 8.778, 18.832], [7.607, 3.092, 16.891], [7.912, 1.974, 24.42], [0.914, 0.603, 22.951], [8.057, 6.073, 16.727], [7.915, 5.85, 22.948], [9.666, 7.258, 22.466], [6.162, 8.516, 24.048], [2.664, 9.987, 22.661], [5.928, 7.588, 16.465], [8.169, 3.349, 19.903], [7.907, 6.162, 20.865], [7.882, 0.887, 20.834], [4.392, 1.948, 12.893], [4.031, 8.514, 12.391], [1.779, 1.878, 12.843], [0.496, 5.164, 13.322], [10.288, 1.839, 12.855], [6.29, 1.803, 16.661], [7.194, 10.069, 14.156], [9.591, 5.748, 18.972], [4.569, 0.887, 20.787], [8.83, 5.244, 13.009], [2.145, 3.567, 15.915], [2.59, 5.908, 18.866], [4.769, 5.605, 15.22], [8.734, 4.451, 11.406], [5.537, 8.471, 10.192], [0.11, 3.834, 11.948], [7.888, 8.288, 14.872], [1.44, 10.458, 15.511], [4.405, 2.115, 16.988], [4.175, 9.507, 17.245], [4.232, 8.521, 20.302], [2.991, 2.733, 13.859]]}, "run_times": ["melt and quench of 2 cells with the learned potential PET-MAD, 64 runs (170 atoms): 2,147 to 6,907 s each on 4 vCPUs (AMD EPYC, Intel Xeon).", "r²SCAN relaxation, 126 runs (170 atoms): 148 to 974 s each on 16 vCPUs (AMD EPYC, Intel Xeon).", "HSE06 single point, 4 runs (170 atoms): 543 to 800 s each on 16 vCPUs (AMD EPYC, Intel Xeon)."]}